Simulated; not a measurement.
{"material": "amorphous In₈₂W₁₂Ga₆ oxide", "family": "amorphous oxide semiconductors", "design": {"base": "In", "second": "Ga", "second_percent": 6, "third": "W", "third_percent": 12, "fourth": null, "fourth_percent": 0}, "nominal_atomic_percent": {"Ga": 2.24, "In": 30.6, "O": 62.69, "W": 4.48}, "method": "One cell of this glass, which learned potentials quenched from the melt and DFT then relaxed. One cell's values scatter about the glass's. Springs kept the hot anions from pairing. So fast a quench leaves more disorder than a real glass has, and the composition may really crystallise or unmix. VASP then calculated the cells in r²SCAN+rVV10 at one k-point, without spin. A cell counts as relaxed if no force is over 0.15 eV/Å. A learned potential proposes how the ions follow a strain or a field, and directions in which it slides are pinned. That can leave one cell's modulus a fifth too high. The moduli are Voigt's averages, an upper bound. Neighbours are counted within 1.32 times the cation's usual distance to its three nearest anions, and their means are over the cations. The mean bond length averages each kind of bond's median. The formation energy is from the elements' crystals and molecules, whose runs had their own cutoff and k-meshes, with no correction. The electrons' responses are plain r²SCAN's. ε∞ is from our DFT code, by perturbation theory on a 3×3×3 mesh, with the cells as VASP had relaxed them. The ions' part of κ is VASP's, with Born charges from a finite field at one k-point. The spectrum is VASP's, of independent electrons on a 3×3×3 mesh, with the empty bands raised by HSE06's shift. Tauc's line is fitted where α is 30,000 to 200,000 per cm, and no gap is given where it ends well below the cells' lowest transitions. The index is at 633 nm, from our DFT code's ε∞, with that spectrum's dispersion.", "check_against_measurements": {"summary": "Against measurements on dense films and bulk glasses of oxides and oxynitrides, this method's mean error, and its root-mean-square error in a change, were: density 1% low and 5% (45 cases); Young's modulus 18% low and 21% (29 cases); index 1% high and 3% (34 cases); dielectric constant κ 3% low and 37% (76 cases); Tauc gap 13% low and 23% (31 cases, and 1 with no value). Over amorphous materials of all sorts, they were 1% high and 2% for 50 bond lengths, and 1% high and 13% for 53 coordination numbers. No formation energy or thermal conductivity was compared. Those cases had ε∞ from VASP's finite field at one k-point, so the index and κ with our DFT code's ε∞ haven't been compared with measurements.", "properties": {"density": {"bar": "met", "least_change_taken_as_resolved": "12%"}, "Young's modulus": {"bar": "missed, with an error in a change of 21% (23% among films), against a bar of 11% and 64% for predicting no change", "least_change_taken_as_resolved": "26%"}, "refractive index": {"bar": "missed, with an error in a change of 4.1% among films, against a bar of 3.5% and 19% for predicting no change", "least_change_taken_as_resolved": "7%"}, "dielectric constant κ": {"bar": "missed, with an error in a change of 37% (45% among films), against a bar of 15% and 90% for predicting no change", "least_change_taken_as_resolved": "57%"}, "mean bond length": {"bar": "missed, with an error in a change of 2.7% among films, against a bar of 2% and 22% for predicting no change", "least_change_taken_as_resolved": "4%"}, "mean coordination number": {"bar": "missed, with an error in a change of 13% (15% among films), against a bar of 10% and 69% for predicting no change", "least_change_taken_as_resolved": "17%"}}}, "atoms_in_the_cell": {"Ga": 2, "In": 30, "O": 63, "W": 5}, "density_g_per_cm3": 6.963, "youngs_modulus_gpa": 100.467, "mean_coordination": 5.784, "mean_bond_length_angstrom": 2.112, "formation_energy_ev_per_atom": -1.894, "static_dielectric_constant": 17.07, "refractive_index": 2.152, "tauc_gap_ev": 3.055, "bulk_modulus_gpa": 109.966, "shear_modulus_gpa": 37.272, "electronic_dielectric_constant": 4.401, "hse06_gap_between_levels_at_gamma_ev": 2.87, "failures": [], "structure_from_the_learned_potential": {"cubic_cell_side_angstrom": 10.984, "positions_angstrom": {"Ga": [[9.279, 10.292, 2.951], [10.605, 2.316, 6.334]], "In": [[8.28, 10.238, 6.248], [9.973, 7.379, 5.489], [8.454, 2.607, 3.679], [9.932, 6.323, 8.706], [3.028, 1.607, 10.456], [4.432, 3.832, 8.197], [6.791, 5.437, 2.496], [0.43, 10.854, 4.908], [6.126, 2.777, 0.723], [9.974, 9.595, 10.907], [1.682, 9.946, 1.787], [2.439, 6.893, 7.752], [0.245, 9.855, 7.935], [6.654, 7.966, 4.596], [1.563, 6.9, 10.868], [4.884, 5.893, 10.763], [3.907, 9.5, 5.732], [0.218, 1.807, 1.82], [4.308, 7.94, 2.221], [3.323, 9.215, 9.612], [10.004, 7.474, 2.434], [0.934, 3.682, 9.537], [4.863, 5.129, 5.265], [7.657, 7.689, 0.08], [6.102, 0.122, 3.291], [5.894, 7.722, 7.773], [2.636, 1.084, 7.252], [9.226, 1.794, 9.288], [2.962, 4.332, 1.953], [7.881, 4.675, 6.158]], "O": [[6.457, 6.88, 9.512], [8.701, 8.923, 1.646], [10.749, 2.699, 8.118], [7.124, 1.663, 2.386], [10.412, 2.754, 10.914], [3.326, 9.127, 0.753], [6.002, 7.055, 1.196], [2.632, 2.776, 8.547], [1.368, 1.865, 5.666], [8.453, 7.097, 4.069], [2.538, 0.087, 9.06], [1.924, 2.752, 2.96], [8.713, 6.148, 1.448], [6.804, 1.391, 5.347], [9.389, 5.879, 6.843], [4.981, 1.215, 10.951], [7.829, 9.75, 10.262], [9.624, 8.783, 6.998], [9.262, 4.7, 9.892], [10.487, 10.8, 1.548], [6.376, 9.172, 6.329], [0.208, 6.503, 3.825], [0.961, 5.716, 9.042], [7.396, 0.362, 7.815], [6.436, 6.391, 6.203], [5.286, 4.026, 10.016], [10.069, 0.463, 6.467], [7.472, 1.383, 10.44], [7.931, 2.857, 7.842], [0.484, 8.321, 1.013], [3.156, 6.277, 1.221], [10.453, 9.172, 4.016], [9.91, 3.463, 2.274], [5.049, 4.266, 1.767], [5.342, 6.513, 3.677], [1.727, 10.114, 6.454], [5.025, 9.314, 3.813], [7.7, 4.073, 0.991], [3.718, 5.378, 7.058], [9.947, 1.022, 3.658], [2.734, 5.344, 3.924], [10.297, 10.959, 9.4], [4.955, 1.659, 7.826], [1.96, 0.132, 3.556], [1.075, 6.999, 6.108], [3.808, 0.593, 5.531], [9.395, 3.302, 5.429], [2.264, 8.185, 3.176], [3.859, 3.197, 4.804], [9.508, 7.699, 10.081], [7.796, 10.078, 4.138], [6.123, 10.153, 1.3], [1.323, 8.399, 9.038], [7.163, 4.278, 4.173], [3.942, 8.544, 7.633], [3.418, 6.949, 9.686], [5.334, 9.943, 9.498], [3.428, 7.494, 5.35], [2.35, 3.537, 0.119], [5.965, 3.737, 6.635], [4.31, 1.265, 2.934], [1.779, 0.807, 0.847], [0.128, 5.441, 0.797]], "W": [[6.597, 1.825, 7.074], [6.389, 10.805, 10.652], [1.972, 6.875, 4.398], [3.069, 1.757, 4.091], [9.54, 4.496, 0.71]]}}, "structure_relaxed_by_dft": {"cubic_cell_side_angstrom": 10.954, "positions_angstrom": {"Ga": [[9.242, 10.253, 2.95], [10.588, 2.332, 6.307]], "In": [[8.273, 10.219, 6.266], [9.942, 7.377, 5.464], [8.425, 2.607, 3.685], [9.898, 6.358, 8.663], [3.004, 1.61, 10.41], [4.409, 3.832, 8.183], [6.788, 5.447, 2.503], [0.426, 10.832, 4.886], [6.105, 2.741, 0.739], [9.963, 9.582, 10.88], [1.687, 9.919, 1.786], [2.435, 6.858, 7.723], [0.281, 9.847, 7.921], [6.634, 7.954, 4.613], [1.557, 6.877, 10.836], [4.884, 5.853, 10.739], [3.824, 9.46, 5.693], [0.217, 1.811, 1.803], [4.303, 7.92, 2.214], [3.315, 9.188, 9.581], [9.993, 7.424, 2.404], [0.915, 3.691, 9.501], [4.819, 5.133, 5.239], [7.631, 7.679, 0.082], [6.074, 0.123, 3.308], [5.884, 7.752, 7.795], [2.658, 1.101, 7.216], [9.182, 1.785, 9.245], [2.953, 4.321, 1.953], [7.838, 4.677, 6.149]], "O": [[6.477, 6.822, 9.479], [8.683, 8.894, 1.653], [10.721, 2.689, 8.096], [7.104, 1.651, 2.39], [10.373, 2.746, 10.882], [3.322, 9.099, 0.746], [5.975, 7.046, 1.183], [2.612, 2.775, 8.524], [1.382, 1.873, 5.642], [8.415, 7.051, 4.055], [2.518, 0.079, 9.009], [1.898, 2.747, 2.958], [8.661, 6.132, 1.439], [6.812, 1.388, 5.328], [9.345, 5.883, 6.813], [4.968, 1.183, 10.861], [7.837, 9.727, 10.231], [9.615, 8.752, 7.018], [9.272, 4.701, 9.839], [10.46, 10.781, 1.556], [6.403, 9.163, 6.35], [0.212, 6.446, 3.808], [0.952, 5.718, 9.005], [7.398, 0.395, 7.833], [6.374, 6.378, 6.219], [5.283, 3.979, 9.994], [10.055, 0.465, 6.468], [7.466, 1.369, 10.444], [7.894, 2.881, 7.833], [0.498, 8.305, 1.017], [3.14, 6.264, 1.216], [10.433, 9.128, 4.014], [9.878, 3.453, 2.273], [5.044, 4.258, 1.757], [5.332, 6.519, 3.66], [1.738, 10.082, 6.41], [4.987, 9.299, 3.824], [7.674, 4.06, 0.98], [3.618, 5.29, 6.997], [9.902, 1.01, 3.674], [2.746, 5.314, 3.912], [10.289, 10.946, 9.376], [4.911, 1.629, 7.795], [1.976, 0.118, 3.55], [1.063, 7.024, 6.09], [3.813, 0.594, 5.483], [9.373, 3.325, 5.411], [2.263, 8.178, 3.186], [3.879, 3.187, 4.767], [9.502, 7.68, 10.087], [7.762, 10.031, 4.147], [6.109, 10.114, 1.302], [1.32, 8.376, 9.033], [7.111, 4.261, 4.169], [3.919, 8.523, 7.592], [3.438, 6.91, 9.639], [5.355, 9.81, 9.466], [3.443, 7.419, 5.342], [2.322, 3.537, 0.122], [5.927, 3.71, 6.621], [4.302, 1.276, 2.866], [1.78, 0.804, 0.838], [0.105, 5.46, 0.824]], "W": [[6.562, 1.834, 7.054], [6.372, 10.758, 10.614], [1.96, 6.846, 4.385], [3.074, 1.752, 4.059], [9.5, 4.474, 0.694]]}}, "run_times": ["r²SCAN response to a field in our DFT code, 4 runs (96 to 101 atoms): 31 to 37 s each on one H100."]}